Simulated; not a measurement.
{"formula": "SnO2", "space_group": "P4_2/mnm", "property": "a dopant's or impurity's charge states, levels and formation energy", "of": {"defect": "interstitial P"}, "series": ["Guests between the atoms in SnO2 (P4_2/mnm)", "P between the atoms in different crystals"], "results": {"r²SCAN": {"method": {"name": "r²SCAN supercell at one k-point, searched from several starting structures in PBEsol, with more supplied afterwards, corrected for its size, and set against HSE06's band edges, with the energies of the states that are stable or nearly so from a larger supercell of 144 atoms", "program": "VASP 6.6.1 for the supercells and the alignment of the band edges, and our DFT code for the host's permittivities, gap in HSE06 and competing phases, with our own scripts for the search, the relaxations and the size correction", "known_error": "As it's run here, against 10 measured levels of interstitials (all in Si or Ge), this method was 0.08 eV off on average, or 7% of the gap (18% at worst), where guessing mid-gap is 27% off. Any that it didn't find in the gap (2) count as at its edge. That passed our mark. The tests of the method as it's run here weren't blind: the calculation, and our rules for which values count, were refined after results on those cases had been seen, though nothing was fitted to them. Formation energies were checked only for 8 interstitial 3d metals in Si, and were 0.43 eV (16%) from measured ones on average, and mostly too low.", "formation_energies": "They are VASP's, all lowered by 0.26 eV, which is our DFT code's difference from it on single points at a charge of +5, each with its own elements. That is because VASP's PAW files here are lighter. At a charge of +3 the shifted energy still lies about 0.14 eV below our DFT code's."}, "values": {"host_band_gap_in_HSE06_eV": 2.85, "stable_charges": [5, 3, 2, 1, 0], "transition_levels": [{"charges": "+5/+3", "above_valence_band_eV": 2.1}, {"charges": "+3/+2", "rests_on": "a hydrogen-like model with r²SCAN's band mass", "above_valence_band_eV": 2.63, "below_conduction_band_eV": 0.22, "kind": "shallow donor"}, {"charges": "+2/+1", "rests_on": "a hydrogen-like model with r²SCAN's band mass", "above_valence_band_eV": 2.75, "below_conduction_band_eV": 0.1, "kind": "shallow donor"}, {"charges": "+1/0", "rests_on": "a hydrogen-like model with r²SCAN's band mass", "above_valence_band_eV": 2.83, "below_conduction_band_eV": 0.02, "kind": "shallow donor"}], "formation_energy_with_fermi_level_at_valence_band_top_eV": {"+5": -7.66, "+4": -5.2, "+3": -3.47, "+1": 1.92, "0": 4.74}, "formation_energy_with_fermi_level_in_mid_gap_eV": -0.53, "growth_for_these_energies": {"favours_the_defect": "most", "chemical_potentials_from_elements_at_0_K_eV": {"P": -1.71}, "in_equilibrium_with": ["elemental Sn", "solid Sn₃(PO₄)₂ from the Materials Project"]}}, "bader_charges": {"method": "Bader's partition of r²SCAN's density in our DFT code, on VASP's structures and spins, in units of e. They are usually much smaller than formal charges.", "by_the_cell's_charge": {"+5": {"guest": 3.86, "nearest_neighbours": [{"element": "O", "count": 4, "mean_charge": -1.5, "in_the_perfect_crystal": -1.31}]}, "+3": {"guest": 2.66, "nearest_neighbours": [{"element": "O", "count": 3, "mean_charge": -1.49, "in_the_perfect_crystal": -1.31}]}}}, "second_code": {"method": "Our DFT code repeated the stable states in r²SCAN as single points on VASP's structures and spins, with its own PAW files and its own energies of the elements. It then searched each for a lower electronic state, with the spin free and the atoms held. The structures, the band edges, any change in a larger supercell and any hydrogen-like estimate are taken from the first calculation, so those aren't checked.", "levels_above_valence_band": {"(+5/+3)": {"VASP_eV": 2.1, "dft_eV": 2.16, "difference_as_percent_of_the_gap": 2.4}}, "formation_energy_from_the_elements_in_mid_gap": {"dft_eV": -2.23, "difference_as_percent": -13.1}, "search_by_charge": {"+5": "It found no state more than 0.05 eV lower.", "+3": "It found no state more than 0.05 eV lower."}}}, "HSE06": {"method": {"name": "HSE06 supercell at one k-point, with the atoms relaxed from where r²SCAN left them after a search in PBEsol, and from the structures that were supplied afterwards, and corrected for its size, with r²SCAN's changes of energy in a larger supercell of 144 atoms", "program": "Our DFT code, after the semilocal runs in VASP 6.6.1, with our own scripts for the search, the relaxations and the size correction", "known_error": "As it's run here, against 9 measured levels of interstitials (all in Si or Ge), this method was 0.13 eV off on average, or 12% of the gap (28% at worst), where guessing mid-gap is 26% off. Any that it didn't find in the gap (2) count as at its edge. That missed our pass mark, since it lacked over a fifth of the levels. It gave no value for 1 more. The tests of the method as it's run here weren't blind: the calculation, and our rules for which values count, were refined after results on those cases had been seen, though nothing was fitted to them."}, "values": {"host_band_gap_eV": 2.86, "stable_charges": [5, 3, 2, 1, 0], "transition_levels": [{"charges": "+5/+3", "above_valence_band_eV": 2.19, "below_conduction_band_eV": 0.67}, {"charges": "+3/+2", "rests_on": "a hydrogen-like model with r²SCAN's band mass", "above_valence_band_eV": 2.64, "below_conduction_band_eV": 0.22, "kind": "shallow donor"}, {"charges": "+2/+1", "rests_on": "a hydrogen-like model with r²SCAN's band mass", "above_valence_band_eV": 2.76, "below_conduction_band_eV": 0.1, "kind": "shallow donor"}, {"charges": "+1/0", "rests_on": "a hydrogen-like model with r²SCAN's band mass", "above_valence_band_eV": 2.84, "below_conduction_band_eV": 0.03, "kind": "shallow donor"}]}}, "DD-RSH-CAM": {"method": {"name": "DD-RSH-CAM supercell at one k-point, with the atoms relaxed from where r²SCAN left them after a search in PBEsol, and from the structures that were supplied afterwards, and corrected for its size, with r²SCAN's changes of energy in a larger supercell of 144 atoms", "program": "Our DFT code, after the semilocal runs in VASP 6.6.1, with our own scripts for the search, the relaxations and the size correction", "known_error": "As it's run here, against 9 measured levels of interstitials (all in Si or Ge), this method was 0.23 eV off on average, or 20% of the gap (54% at worst), and mostly too high, where guessing mid-gap is 26% off. Any that it didn't find in the gap (2) count as at its edge. That missed our pass mark, since it lacked over a fifth of the levels. It gave no value for 1 more. The tests of the method as it's run here weren't blind: the calculation, and our rules for which values count, were refined after results on those cases had been seen, though nothing was fitted to them."}, "values": {"host_band_gap_eV": 4.14, "stable_charges": [5, 3, 2, 1, 0], "transition_levels": [{"charges": "+5/+3", "above_valence_band_eV": 3.25, "below_conduction_band_eV": 0.89}, {"charges": "+3/+2", "rests_on": "a hydrogen-like model with r²SCAN's band mass", "above_valence_band_eV": 3.92, "below_conduction_band_eV": 0.22, "kind": "shallow donor"}, {"charges": "+2/+1", "rests_on": "a hydrogen-like model with r²SCAN's band mass", "above_valence_band_eV": 4.04, "below_conduction_band_eV": 0.1, "kind": "shallow donor"}, {"charges": "+1/0", "rests_on": "a hydrogen-like model with r²SCAN's band mass", "above_valence_band_eV": 4.12, "below_conduction_band_eV": 0.03, "kind": "shallow donor"}]}}}, "formation_energy_from_the_elements_in_mid_gap": {"about": "The guest comes from its element at 0 K, and any atom that it replaces returns to its own, so no compound limits their chemical potentials. The Fermi level is in the middle of HSE06's gap, and each method has its own lowest charge there. The elements have r²SCAN's structures and magnetic orders in each method, but for weak moments and moves worth under 0.05 eV, and any change that r²SCAN found in a larger supercell is added in each. Unless it's noted otherwise, the r²SCAN and rev-vdW-DF2 values are VASP's, shifted by our DFT code's difference from it on single points in r²SCAN. The HSE06 value comes from the same code and supercells as its levels, with no dispersion forces. The rev-vdW-DF2 value comes from single points in VASP on r²SCAN's structures and spins, at each charge within 0.5 eV of the lowest in r²SCAN. HSE06's and rev-vdW-DF2's formation energies haven't been checked against measurements. The shift of VASP's values is 0.26 eV downwards.", "r²SCAN": {"program": "VASP, shifted towards our DFT code", "charge": 5, "energy_eV": -2.23}, "HSE06": {"program": "our DFT code", "charge": 5, "energy_eV": -2.48, "by_charge_with_fermi_level_at_valence_band_top_eV": {"+5": -9.64, "+3": -5.26}}, "rev-vdW-DF2": {"program": "VASP, shifted towards our DFT code", "charge": 5, "energy_eV": -2.04}, "agreement": {"on_the_sign": "they agree", "spread_eV": 0.44, "spread_as_percent_of_the_mean_size": 20}}, "explaining_quantities": {"about": "These are for the first supercell, and the charges that came out stable, except those whose energy is only an estimate. Each functional relaxes from the last one's structure, and stops once it's predicted to gain under 8 meV more (16 in r²SCAN, after its first step), so distances may be a few hundredths of an Å off its own minimum, or still the last one's. One k-point can split bonds that should be equal, by as much as 6% for a soft centre in a narrow gap, and so a splitting of that size doesn't show a real distortion. A guest's move off its site may be false too. Orbitals are Kohn–Sham ones at the supercell's one k-point, which misses the band edges, and count from that functional's own valence-band top with no correction for the cell's charge, so they aren't transition levels. The nearest atoms needn't all be bonded.", "host_band_edges_on_r²SCAN's_structure_with_the_mean_potentials_aligned": {"r²SCAN": {"valence_band_top_eV": 0.0, "conduction_band_bottom_eV": 1.8}, "HSE06": {"valence_band_top_eV": -0.92, "conduction_band_bottom_eV": 1.93}}, "host_static_permittivity_in_r²SCAN_principal_values": [9.6, 12.0, 12.0], "r²SCAN": {"moments_and_shares": "within VASP's atomic spheres", "by_charge": {"+5": {"nearest_atoms_Å": {"O": [1.53, 1.55, 1.55, 1.61]}, "largest_move_of_a_host_atom_Å": 1.43, "the_cell's_moment_μB": 0, "highest_filled_orbital": {"eV": -0.25, "percent_on_the_guest": 0}, "lowest_empty_orbital": {"eV": 2.33, "percent_on_the_guest": 0}}, "+3": {"nearest_atoms_Å": {"O": [1.56, 1.57, 1.57], "Sn": [2.37]}, "largest_move_of_a_host_atom_Å": 1.5, "the_cell's_moment_μB": 0, "highest_filled_orbital": {"eV": 0.27, "percent_on_the_guest": 16}, "lowest_empty_orbital": {"eV": 2.69, "percent_on_the_guest": 2}}}}, "HSE06": {"moments_and_shares": "Hirshfeld's and Voronoi's, in our DFT code", "by_charge": {"+5": {"nearest_atoms_Å": {"O": [1.52, 1.54, 1.54, 1.6]}, "largest_move_of_a_host_atom_Å": 1.42, "the_cell's_moment_μB": 0, "highest_filled_orbital": {"eV": -0.24, "percent_on_the_guest": 0}, "lowest_empty_orbital": {"eV": 3.51, "percent_on_the_guest": 1}}, "+3": {"nearest_atoms_Å": {"O": [1.56, 1.57, 1.57], "Sn": [2.37]}, "largest_move_of_a_host_atom_Å": 1.5, "the_cell's_moment_μB": 0, "highest_filled_orbital": {"eV": 0.61, "percent_on_the_guest": 25}, "lowest_empty_orbital": {"eV": 3.81, "percent_on_the_guest": 2}}}}, "DD-RSH-CAM": {"moments_and_shares": "Hirshfeld's and Voronoi's, in our DFT code", "by_charge": {"+5": {"nearest_atoms_Å": {"O": [1.51, 1.53, 1.53, 1.58]}, "largest_move_of_a_host_atom_Å": 1.41, "the_cell's_moment_μB": 0, "highest_filled_orbital": {"eV": -0.24, "percent_on_the_guest": 0}, "lowest_empty_orbital": {"eV": 4.85, "percent_on_the_guest": 1}}, "+3": {"nearest_atoms_Å": {"O": [1.55, 1.55, 1.55], "Sn": [2.37]}, "largest_move_of_a_host_atom_Å": 1.46, "the_cell's_moment_μB": 0, "highest_filled_orbital": {"eV": 0.87, "percent_on_the_guest": 26}, "lowest_empty_orbital": {"eV": 5.15, "percent_on_the_guest": 2}}}}}, "structure": {"host": {"relaxed_in": "r²SCAN", "relaxed_by": "our DFT code", "cell": {"a": 4.759, "c": 3.201}, "sites": [["Sn", "2a", 0, 0, 0], ["O", "4f", 0.3059, 0.3059, 0]], "starting_structure": "a measured one from the Crystallography Open Database"}, "defect_in_r²SCAN": {"supercell_vectors_Å": [[9.519, 0.0, 0.0], [0.0, 9.519, 0.0], [0.0, 0.0, 9.603]], "the_16_nearest_atoms_from_the_guest_by_charge_Å": {"+5": [["O", 0.01, 1.53, 0.0], ["O", 0.63, -0.52, -1.31], ["O", 0.64, -0.52, 1.31], ["O", -1.39, -0.81, 0.01], ["Sn", -0.73, -2.25, -1.7], ["Sn", -0.74, -2.25, 1.69], ["O", 0.1, -2.99, 0.0], ["O", -2.25, 1.28, -1.58], ["O", -2.25, 1.29, 1.57], ["Sn", 3.03, 0.54, 0.0], ["Sn", -3.19, 0.41, 0.0], ["O", 3.03, -1.37, -0.01], ["O", 2.53, 1.41, 1.66], ["O", 2.53, 1.41, -1.67], ["Sn", -0.83, 2.78, 1.67], ["Sn", -0.83, 2.78, -1.68]], "+3": [["O", -0.79, -1.35, 0.0], ["O", -0.27, 0.73, -1.36], ["O", -0.27, 0.73, 1.36], ["Sn", 2.35, -0.29, 0.0], ["O", 1.95, -1.09, 1.8], ["O", 1.95, -1.09, -1.8], ["O", 2.35, 1.66, 0.0], ["O", -2.51, 1.47, 0.0], ["Sn", -1.58, 2.38, 1.61], ["Sn", -1.58, 2.38, -1.61], ["O", -0.61, 3.24, 0.0], ["Sn", 0.91, -0.1, 3.23], ["Sn", 0.91, -0.1, -3.23], ["Sn", -1.59, -2.48, -1.66], ["Sn", -1.6, -2.48, 1.66], ["O", -0.59, -1.47, -3.16]]}}}, "notes": {"on all the methods": ["Charges from +5 to −3 were calculated, in a supercell of 72 atoms whose images lie 9.5 Å apart. There, at one mean-value k-point, away from Γ, VASP relaxed 79 defect structures with PBEsol, and then, with r²SCAN, the best at each charge that the defect held. A relaxation stops, often at its first step in the second functional, once it is predicted to gain under 4 meV more in the first or 8 meV in the second (16 after its first step), and that gain is counted. One that runs out of steps may have up to 50 meV left. The size correction (after Kumagai and Oba) uses a static permittivity of 9.6 to 12.0 by axis. Of the structures in PBEsol, 36 began from random places, at charges of +5, +4 and +3. Where PBEsol left other forms near the best there, the lowest few were relaxed in r²SCAN too. Last, six in PBEsol began from the best structure of a nearby charge. That stage, with its finds carried to nearby charges, lowered the first supercell's own state by 0.89 eV at +3. After all that, one more structure was supplied, since other runs of ours suggested a lower state or a further stable charge. At +3 there was one that we had reached by relaxations, at this charge or others, from a structure that a separate search of ours by DFT had found for the same defect in another supercell. That one was relaxed in r²SCAN in the first supercell and, if it was sound there, in the larger one, which decides. That lowered r²SCAN's own state by 0.30 eV at +3. Each form that we had reached so was also tried in PBEsol at any nearby charge where it seemed promising, and only the best were supplied.", "But for what was supplied, only its likeliest places and some random ones were calculated, so a lower one may have been missed.", "A guest that takes a host atom's site, and leaves that atom between the others, can count as this defect too, but the search often misses such forms. The values aren't compared with those of the two as separate defects, which may cost less.", "Only the nearest neighbours are listed, so longer bonds may be left out.", "Every value leaves out spin–orbit coupling, which in r²SCAN hardly changes the host's gap.", "The host was relaxed with its symmetry kept. On a coarser k-mesh that both codes took, VASP's gap with the supercell's PAW files differs from our DFT code's in HSE06 by −0.016 eV (−0.5%), and in DD-RSH-CAM by −0.038 eV (−0.9%).", "DD-RSH-CAM's share of exact exchange comes from the electronic permittivity in r²SCAN, and wasn't made self-consistent. Fitted to the screening in the random-phase approximation on r²SCAN's bands, its inverse range is 1.46 Å⁻¹.", "The search can still miss a lower structure. In 91 settled defects of a random sample, twelve further random starting structures at each charge that they held lowered the least energy at some Fermi level by over 0.1 eV in 11, in r²SCAN's first supercell. The median of those falls was 0.4 eV (17% of the gap), and the largest 1.9 eV. Counting unstable charges too, 27 of 424 states fell by over 0.1 eV. This record's values include no such further random structures.", "To scale any error here, 0.1 eV is 3.5% of this crystal's gap in HSE06. The tests and other runs of ours that the methods' notes cite mostly used earlier builds of the programs."], "on r²SCAN": ["Aligned by the mean electrostatic potential, HSE06's valence-band top lies 0.92 eV below r²SCAN's, and its conduction-band bottom 0.13 eV above r²SCAN's, whose gap is 1.80 eV with the supercell's settings. Unless it is said below, a deep level stays put while those edges move, so its depth changes by that edge's shift.", "With r²SCAN, VASP also relaxed the states that are stable or nearly so in a larger supercell, of 144 atoms whose images lie 13.5 Å apart, and corrected them likewise. That changed their energies by −0.65 eV at +5, −0.55 eV at +4 and +0.14 eV at +3. The results include those changes, while the structures and the relaxation that follows a capture are the first cell's. Any other charge takes the change of the nearest one that was repeated. Counting from the valence-band top, the first cell alone gave (+5/+3) at 1.70 eV; (+3/+2) shallow, about 0.22 eV from the conduction-band bottom by a hydrogen-like model; (+2/+1) shallow, about 0.099 eV from the conduction-band bottom by a hydrogen-like model; (+1/0) shallow, about 0.025 eV from the conduction-band bottom by a hydrogen-like model. A still larger cell might move (+5/+3) and the formation energy by up to as much again, either way.", "The level (+5/+3) takes more than one electron at once (negative U), and there the charge +4 lies 0.37 eV higher. The level (+3/+2) is shallow: no deeper state of its electron was found by a search that began in PBEsol, and a hydrogen-like model with a calculated band mass of 0.22 free-electron masses binds it by roughly 0.22 eV. The level (+2/+1) is shallow: no deeper state of its electron was found by a search that began in PBEsol, and a hydrogen-like model with a calculated band mass of 0.22 free-electron masses binds it by roughly 0.099 eV. The level (+1/0) is shallow: no deeper state of its electron was found by a search that began in PBEsol, and a hydrogen-like model with a calculated band mass of 0.22 free-electron masses binds it by roughly 0.025 eV.", "At a charge of +3, it has 3 O at 1.57 Å, and one Sn atom has moved 1.5 Å away from it. At a charge of +5, it has 4 O at 1.53 to 1.61 Å, and one Sn atom has moved 1.4 Å away from it.", "From its element at 0 K, whatever else that would form, it costs 1.71 eV less.", "The following capture's numbers are only for information, and aren't settled, since a carrier has a wide orbital, which so small a cell confines. At a charge of +3 the defect can capture a hole from the valence-band top, which frees 1.73 eV. Its luminescence isn't settled, since the larger supercell changed its two charges' energies unequally, and gave no relaxation energy that applies to it. The atoms then move, by 6.7 amu^½ Å in mass-weighted distance. Any error in HSE06's gap passes into these energies. This capture is at the level (+4/+3), 1.73 eV above the valence-band top and 1.12 eV below the conduction-band bottom. That isn't among the levels above, since the state at a charge of +4 misses being stable by 0.37 eV where it comes nearest. In that state, with one unpaired electron, it has 4 O at 1.53 to 1.61 Å, and one Sn atom has moved 1.4 Å away from it.", "At a charge of +5 the correction for the cell's size is 5.0 eV. It takes the charge as a point, and hasn't been tested here at so high a charge, so what rests on that state is less sure than usual. No search was made for a distortion that traps its electron on the host's atoms, and one so light is taken to stay free.", "O₂ is taken as no richer than at 1000 K and 1 bar, and all else is at 0 K. With the Fermi level less than 1.53 eV above the valence-band top its energy is below zero, so it would form until it had pushed the Fermi level back.", "The size correction reaches 5.0 eV in the first supercell, so the energy at a charge of +5, +4 and +3 is less sure. HSE06 often makes so wide a gap too narrow, by a few tenths of an eV or, in the widest, by over 2 eV, so levels may lie further from one edge or both than is given, and one just inside the true gap may be missed. The edges' error also passes into the formation energies of charged states, and of those with a shallow or localised carrier.", "The chemical potentials rest on energies at 0 K in r²SCAN, by our DFT code, of the elements, the host and any competing phases, each relaxed within its symmetry and searched for lower magnetic states in small cells. Those phases were picked from lists of known and predicted crystals by earlier calculations and learned potentials' estimates, so one may have been missed. Unmeasured cells that seem to be only the host with a little of the guest weren't counted."], "on HSE06": ["Our DFT code then relaxed the perfect cell and six of the defect's structures in HSE06, on the same lattice. The perfect cell's atoms hardly moved. The valence-band top and the gap of 2.86 eV are HSE06's by our DFT code for the crystal's own cell, whose atoms were relaxed likewise, but on a k-mesh and with its symmetry kept. That widened the gap by 0.01 eV.", "At each structure's end our DFT code searched for a lower electronic state, with the net spin free. The atoms were held in that search, so it can miss a state that is lower only once they have moved. For the states that count it found none more than 0.03 eV lower.", "Last, this hybrid relaxed the defect straight from each supplied structure. At +3 that gave the state that counts, whose gain on relaxing is from there.", "With r²SCAN, VASP also relaxed the states that are stable or nearly so in a larger supercell, of 144 atoms whose images lie 13.5 Å apart, and corrected them likewise. That changed their energies by −0.65 eV at +5, −0.55 eV at +4 and +0.14 eV at +3. HSE06 wasn't run in that cell, and its energies at those charges are given the same changes. A still larger cell might move a level by up to as much again, either way. Any other charge takes the change of the nearest one that was repeated.", "As the Fermi level rises through the gap, the defect's charge goes from +5 to +3, then +2, then +1, then 0. (+5/+3) lies 2.19 eV above the valence-band top and 0.67 eV below the conduction-band bottom. It takes more than one electron at once (negative U), and there the charge +4 lies 0.25 eV higher. (+3/+2) is shallow: no deeper state of its electron was found, and a hydrogen-like model with a calculated band mass of 0.22 free-electron masses binds it by roughly 0.22 eV. (+2/+1) is shallow: no deeper state of its electron was found, and a hydrogen-like model with a calculated band mass of 0.22 free-electron masses binds it by roughly 0.099 eV. (+1/0) is shallow: no deeper state of its electron was found, and a hydrogen-like model with a calculated band mass of 0.22 free-electron masses binds it by roughly 0.025 eV. No negative state was found to be stable in the gap.", "Counting from the valence-band top, the study from r²SCAN's energies, in HSE06's gap of 2.85 eV on r²SCAN's structure, has (+5/+3) at 2.09 eV; (+3/+2) shallow, about 0.22 eV from the conduction-band bottom by a hydrogen-like model; (+2/+1) shallow, about 0.099 eV from the conduction-band bottom by a hydrogen-like model; (+1/0) shallow, about 0.025 eV from the conduction-band bottom by a hydrogen-like model.", "At a charge of +3, it has 3 O at 1.57 Å, and one Sn atom has moved 1.5 Å away from it. At a charge of +5, it has 4 O at 1.52 to 1.60 Å, and one Sn atom has moved 1.4 Å away from it.", "The defect's own relaxation in HSE06 gained 0.05 eV at +5, 0.05 eV at +4, 0.02 eV at +3, 0.19 eV at +2 and 0.06 eV at +1.", "The following capture's numbers are only for information, and aren't settled, since one of its two states isn't counted as stable. At a charge of +3 the defect can capture a hole from the valence-band top, which frees 1.94 eV. Its luminescence isn't settled, since the larger supercell changed its two charges' energies unequally, and gave no relaxation energy that applies to it, so these numbers are only for information. Of that relaxation, 0.19 eV is the correction for the cell's size, mostly for the ions' polarisation beyond it. The motion and its forces are only those within the cell. By the forces that set off that motion, the phonons' mean energy is 51 meV, and so the Huang–Rhys factor is 37. That makes the band 0.73 eV wide at half its height in the cold, and 0.84 eV at 300 K. The two states' parabolas cross 0.00 eV up, which is the classical barrier to capture without light. Any error in HSE06's gap passes into these energies. This capture is at the level (+4/+3), 1.94 eV above the valence-band top and 0.93 eV below the conduction-band bottom. That isn't among the levels above, since the state at a charge of +4 misses being stable by 0.25 eV where it comes nearest. In that state, with one unpaired electron, it has 4 O at 1.52 to 1.60 Å, and one Sn atom has moved 1.4 Å away from it.", "At a charge of +5 the correction for the cell's size is 3.5 eV. It takes the charge as a point, and hasn't been tested here at so high a charge, so what rests on that state is less sure than usual. No search was made for a distortion that traps its electron on the host's atoms, and one so light is taken to stay free.", "A shallow level's depth isn't the hybrid's own, since the model takes the mass and permittivity that the study in r²SCAN used. HSE06 often makes so wide a gap too narrow, by a few tenths of an eV or, in the widest, by over 2 eV, so levels may lie further from one edge or both than is given, and one just inside the true gap may be missed."], "on DD-RSH-CAM": ["Our DFT code then relaxed the perfect cell and six of the defect's structures in DD-RSH-CAM, on the same lattice. The perfect cell's atoms moved by up to 0.01 Å, which gained 0.02 eV, and the defect's structures were given the same moves beforehand. The valence-band top and the gap of 4.14 eV are DD-RSH-CAM's by our DFT code for the crystal's own cell, whose atoms were relaxed likewise, but on a k-mesh and with its symmetry kept. That widened the gap by 0.02 eV. DD-RSH-CAM's share of exact exchange falls from 100% at short range to 24% at long range, which is the inverse of the crystal's electronic permittivity, and is half way between at 0.3 Å.", "At each structure's end our DFT code searched for a lower electronic state, with the net spin free. The atoms were held in that search, so it can miss a state that is lower only once they have moved. For the states that count it found none more than 0.03 eV lower.", "Last, this hybrid relaxed the defect straight from each supplied structure. At +3 that gave the state that counts, whose gain on relaxing is from there.", "With r²SCAN, VASP also relaxed the states that are stable or nearly so in a larger supercell, of 144 atoms whose images lie 13.5 Å apart, and corrected them likewise. That changed their energies by −0.65 eV at +5, −0.55 eV at +4 and +0.14 eV at +3. DD-RSH-CAM wasn't run in that cell, and its energies at those charges are given the same changes. A still larger cell might move a level by up to as much again, either way. Any other charge takes the change of the nearest one that was repeated.", "As the Fermi level rises through the gap, the defect's charge goes from +5 to +3, then +2, then +1, then 0. (+5/+3) lies 3.25 eV above the valence-band top and 0.89 eV below the conduction-band bottom. It takes more than one electron at once (negative U), and there the charge +4 lies 0.21 eV higher. (+3/+2) is shallow: no deeper state of its electron was found, and a hydrogen-like model with a calculated band mass of 0.22 free-electron masses binds it by roughly 0.22 eV. (+2/+1) is shallow: no deeper state of its electron was found, and a hydrogen-like model with a calculated band mass of 0.22 free-electron masses binds it by roughly 0.099 eV. (+1/0) is shallow: no deeper state of its electron was found, and a hydrogen-like model with a calculated band mass of 0.22 free-electron masses binds it by roughly 0.025 eV. No negative state was found to be stable in the gap.", "Counting from the valence-band top, the study from r²SCAN's energies, in HSE06's gap of 2.9 eV, has (+5/+3) at 2.09 eV; (+3/+2) shallow, about 0.22 eV from the conduction-band bottom by a hydrogen-like model; (+2/+1) shallow, about 0.099 eV from the conduction-band bottom by a hydrogen-like model; (+1/0) shallow, about 0.025 eV from the conduction-band bottom by a hydrogen-like model. That puts (+5/+3) 0.76 eV below HSE06's conduction-band bottom.", "At a charge of +3, it has 3 O at 1.55 Å, and one Sn atom has moved 1.5 Å away from it. At a charge of +5, it has 4 O at 1.51 to 1.58 Å, and one Sn atom has moved 1.4 Å away from it.", "The defect's own relaxation in DD-RSH-CAM gained 0.18 eV at +5, 0.19 eV at +4, 0.10 eV at +3, 0.36 eV at +2 and 0.19 eV at +1.", "The following capture's numbers are only for information, and aren't settled, since one of its two states isn't counted as stable. At a charge of +3 the defect can capture a hole from the valence-band top, which frees 3.04 eV. Its luminescence isn't settled, since a carrier has a wide orbital, which in so small a cell gains too much by exchange with itself, so these numbers are only for information. Of that relaxation, 0.29 eV is the correction for the cell's size, mostly for the ions' polarisation beyond it. The motion and its forces are only those within the cell. By the forces that set off that motion, the phonons' mean energy is 54 meV, and so the Huang–Rhys factor is 43. That makes the band 0.82 eV wide at half its height in the cold, and 0.93 eV at 300 K. The two states' parabolas cross 0.06 eV up, which is the classical barrier to capture without light. Any error in DD-RSH-CAM's gap passes into these energies. This capture is at the level (+4/+3), 3.04 eV above the valence-band top and 1.11 eV below the conduction-band bottom. That isn't among the levels above, since the state at a charge of +4 misses being stable by 0.21 eV where it comes nearest. In that state, with one unpaired electron, it has 4 O at 1.51 to 1.58 Å, and one Sn atom has moved 1.4 Å away from it.", "At a charge of +5 the correction for the cell's size is 3.5 eV. It takes the charge as a point, and hasn't been tested here at so high a charge, so what rests on that state is less sure than usual. No search was made for a distortion that traps its electron on the host's atoms, and one so light is taken to stay free.", "A shallow level's depth isn't the hybrid's own, since the model takes the mass and permittivity that the study in r²SCAN used. In our tests on oxides of Zn, Cd or main-group metals, DD-RSH-CAM's gap was usually wider than the measured one, in nine of them by 0.7 eV on average. So this gap may be too wide, and levels may lie nearer one edge or both than is given."]}, "run_times": ["HSE06 single point, with a search for lower states, in our DFT code (72 atoms): 282 s on 8 vCPUs (AMD EPYC).", "HSE06 relaxation, with a search for lower states, in our DFT code (72 atoms): 135 s on 8 vCPUs (AMD EPYC).", "HSE06 band edges of the host in our DFT code (6 atoms): 7 s on 16 vCPUs (AMD EPYC).", "HSE06 relaxation of the host's own cell in our DFT code (6 atoms): 16 s on 8 vCPUs (AMD EPYC).", "HSE06 band edges of the host in our DFT code (6 atoms): 15 s on 8 vCPUs (AMD EPYC).", "HSE06 relaxation, with a search for lower states, in our DFT code, 5 runs (73 atoms): 14 to 27 s each on one H200.", "DD-RSH-CAM single point, with a search for lower states, in our DFT code (72 atoms): 334 s on 8 vCPUs (AMD EPYC).", "DD-RSH-CAM relaxation, with a search for lower states, in our DFT code (72 atoms): 217 s on 8 vCPUs (AMD EPYC).", "DD-RSH-CAM band edges of the host in our DFT code (6 atoms): 11 s on 16 vCPUs (AMD EPYC).", "DD-RSH-CAM relaxation of the host's own cell in our DFT code (6 atoms): 16 s on 8 vCPUs (AMD EPYC).", "DD-RSH-CAM band edges of the host in our DFT code (6 atoms): 15 s on 8 vCPUs (AMD EPYC).", "DD-RSH-CAM relaxation, with a search for lower states, in our DFT code, 6 runs (72 to 73 atoms): 14 to 50 s each on one H200.", "HSE06 relaxation, with a search for lower states, in our DFT code, 2 runs (73 atoms): 15 to 18 s each on one H100.", "HSE06 single point, with a search for lower states, in our DFT code (73 atoms): 14 s on one H100.", "DD-RSH-CAM relaxation, with a search for lower states, in our DFT code, 2 runs (73 atoms): 22 to 24 s each on one H100.", "DD-RSH-CAM single point, with a search for lower states, in our DFT code (73 atoms): 19 s on one H100.", "HSE06 single point of a reference in our DFT code (4 atoms): 20 s on 8 vCPUs (AMD EPYC).", "r²SCAN single point, with a search for lower states, in our DFT code, 3 runs (72 to 73 atoms): 32 to 73 s each on 8 vCPUs (AMD EPYC, AMD EPYC 9755).", "r²SCAN single point of a reference in our DFT code (4 atoms): 3 s on 8 vCPUs (AMD EPYC)."]}